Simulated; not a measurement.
{"title": "AlCl₃(g) + H* → AlCl₂* + HCl(g), at a surface Ga atom on H-covered GaN(0001)", "sort": "exchange with a surface group", "process": "epitaxy on GaN from the vapour, or its doping, pretreatment or contamination", "equation": "AlCl₃(g) + H* → AlCl₂* + HCl(g)", "surface": "H-covered GaN(0001): the face that ends in Ga. Three top atoms in four bear H. The site is a surface Ga atom. In the equation, * marks a group on the surface.", "molecules": ["aluminium trichloride"], "series": [{"series": "exchange with a surface group, as the reaction changes (crystal: GaN; face: (0001); cover of the other sites: H; at a surface Ga atom, with one top atom in four uncovered)", "what_changes": "the reaction", "here": "AlCl₃(g) + H* → AlCl₂* + HCl(g)"}, {"series": "exchange with a surface group, as the crystal changes (reaction: AlCl₃(g) + H* → AlCl₂* + HCl(g); face: (0001); cover of the other sites: H)", "what_changes": "the crystal", "here": "GaN, at a surface Ga atom, with one top atom in four uncovered"}, {"series": "exchange with a surface group, as the face changes (reaction: AlCl₃(g) + H* → AlCl₂* + HCl(g); crystal: GaN; cover of the other sites: H)", "what_changes": "the face", "here": "(0001), at a surface Ga atom, with one top atom in four uncovered"}], "method": {"slab": "The slab has 8 atomic layers, and was built at the bulk's r²SCAN+rVV10 lattice constants. Its lowest two layers are held, as is the underside's ending of H on three dangling bonds in four and BF₃ on the fourth. The top's reconstruction and cover were chosen, and weren't tested against others. For this record DFT relaxed all but the 45 held atoms of the slab's 126 (Ga₄₈B₃N₄₈H₁₈F₉), in a periodic cell of 11.01 by 11.01 Å at 120° (1.05 nm²) that is 27.5 Å high.", "dft": "Plane-wave PAW DFT in our DFT code, with a cutoff of 570 eV (around which the plane waves fade out), a 2×2 mesh of k-points shifted from Γ by 0.5 and 0.5 of a step, Gaussian smearing of 0.02 eV and a dipole correction. Each gas is one molecule in a box, at the same cutoff. Structures were converged on r²SCAN+rVV10's own forces, to 0.03 eV/Å unless a doubt says otherwise, by our optimiser, in which a learned potential only chooses the next point. Each energy is then a single point with a search for lower electronic states, magnetic ones included. The values in HSE06-D3(BJ), rev-vdW-DF2, RPBE and ωB97M-V are such single points on r²SCAN+rVV10's structures, and not those methods' own minima or saddles. RPBE has no dispersion term, so can put a state that dispersion binds, as it does a large adsorbed molecule, far too high.", "search": "Paths were searched with the potential PET-MAD (PET-MAD-S 1.6, learned from r²SCAN without spin), with D3(BJ) added. From 1 choice of reacting atoms it relaxed 114 poses with the bonds half made, tried to climb from 9 of them to saddles, and drove the bonds from 26 other starts, and found 2 paths, repeats included. 2 of the lowest paths were then tried in DFT. The record gives one that runs downhill from the gas if there is one, and otherwise the lowest, preferring those without side reactions. Each saddle has a negative curvature in DFT, and was followed down on both sides. A lower path, or another reaction altogether, may exist. Any barrier between the gas and the path's start wasn't searched for in DFT.", "zero_point_terms": "They are harmonic, from the vibrations of 9 atoms at and around the reacting bonds, with all the others held. Each is for r²SCAN+rVV10's own states, and needn't suit a method whose value is between others.", "warnings": "The optimiser's points go through the program's interface for dynamics, which can warn of a trajectory's energy whenever the search jumps to an unrelated structure. A real change of electronic state at a given structure shows against its single point, and is then listed as a doubt."}, "known_errors": ["This sort of step hasn't been checked against measurements. Where 17 of our saddles' energies from the gas were set against experiments, mostly for small molecules on silicon and metals, r²SCAN+rVV10 was off by 0.38 eV on average (70% of their mean size), and too low in 16. On the same structures the error was 0.30 eV (55%) in rev-vdW-DF2, 0.28 eV (51%) in RPBE.", "In 94 random steps of this kind, a second search with two to four times the tries found a path more than 0.1 eV lower, or one with no barrier, in 6, where barriers averaged 1.0 eV. Six slower ones hadn't ended, and neither search can find a mechanism that wasn't among its routes.", "On our structures, mostly of non-metals, VASP's single points repeated 133 of r²SCAN+rVV10's barriers to 0.008 eV on average (1% of their mean size), and 159 reaction energies to 0.012 eV (1%). A finer k-mesh moved such values by under 0.01 eV on average (under 1%), and by 0.17 eV at most.", "Energies are electronic ones, extrapolated to no smearing, with no zero-point, thermal or entropy terms and no spin–orbit coupling. They hold for this slab and coverage, and the slab's size wasn't varied for this case."], "doubts": ["Some of these results are doubtful; see the notes after them."], "reacting_bonds": {"site_and_mechanism": "the molecule's Cl atom bonds to the surface group's H atom, and the rest of the molecule stays on the surface", "bonds_to_form": ["Cl128–H125"], "bonds_to_break": ["Ga6–H125"], "pairs_that_the_search_drew_together": ["Al127–Ga6"], "bonds_free_to_break_or_stay": ["Al127–Cl128"]}, "outcome": "Three saddles were found on the path. The path's largest rise is from intermediate 2 to the products apart.", "values": [{"quantity": "barrier", "definition": "The energy of saddle 3 less that of intermediate 2. It's the path's largest rise from a minimum to a later saddle.", "eV": {"r²SCAN+rVV10": 1.34, "HSE06-D3(BJ)": 1.33, "rev-vdW-DF2": 1.19, "RPBE": 1.23, "ωB97M-V": 1.56}, "agreement": "The slab's 4 methods with dispersion span 0.37 eV, or 28% of r²SCAN+rVV10's value.", "zero_point_term_to_add_eV": {"r²SCAN+rVV10": -0.09}}, {"quantity": "saddle's energy from the gas", "definition": "The energy of saddle 3 less that of the reactants apart. It's negative where the saddle lies below the gas's level.", "eV": {"r²SCAN+rVV10": -0.7, "HSE06-D3(BJ)": -0.94, "rev-vdW-DF2": -0.53, "RPBE": 0.62, "ωB97M-V": -0.45}, "agreement": "The slab's 4 methods with dispersion agree on the sign, and span 0.49 eV, or 70% of r²SCAN+rVV10's value. RPBE, without dispersion, has the opposite sign to r²SCAN+rVV10.", "zero_point_term_to_add_eV": {"r²SCAN+rVV10": -0.04}}, {"quantity": "reverse barrier, out of an earlier well", "definition": "The energy of saddle 2 less that of intermediate 2. It's the largest such rise on the way back from the path's end. Intermediate 2 comes before the step's own change is complete, and from the path's end back to it the largest rise is only 0.03 eV in r²SCAN+rVV10.", "eV": {"r²SCAN+rVV10": 1.07, "HSE06-D3(BJ)": 1.05, "rev-vdW-DF2": 0.95, "RPBE": 0.7, "ωB97M-V": 1.11}, "agreement": "The slab's 4 methods with dispersion span 0.16 eV, or 15% of r²SCAN+rVV10's value.", "zero_point_term_to_add_eV": {"r²SCAN+rVV10": -0.02}}, {"quantity": "largest rise", "definition": "Each method's own largest rise from one state to a later one, between the reactants and the products, among the states that it calculated. In r²SCAN+rVV10 it's from intermediate 2 to the products apart.", "eV": {"r²SCAN+rVV10": 2.07, "HSE06-D3(BJ)": 1.99, "rev-vdW-DF2": 1.77, "RPBE": 1.23, "ωB97M-V": 2.03}, "agreement": "The slab's 4 methods with dispersion span 0.30 eV, or 14% of r²SCAN+rVV10's value.", "zero_point_term_to_add_eV": {"r²SCAN+rVV10": -0.07}}, {"quantity": "adsorption energy", "definition": "The energy of the path's start less that of the reactants apart. It's negative where the gas binds, before it reacts. Only places near the reacting sites were searched.", "eV": {"r²SCAN+rVV10": -1.65, "HSE06-D3(BJ)": -1.84, "rev-vdW-DF2": -1.44, "RPBE": -0.57, "ωB97M-V": -1.65}, "agreement": "The slab's 4 methods with dispersion agree on the sign, and span 0.40 eV, or 24% of r²SCAN+rVV10's value. RPBE, without dispersion, has the same sign as r²SCAN+rVV10.", "zero_point_term_to_add_eV": {"r²SCAN+rVV10": 0.03}}, {"quantity": "reaction energy", "definition": "The energy of the products apart less that of the reactants apart. It's negative where the step releases energy. The surface after was relaxed from this path's end, and may not be in its lowest form.", "eV": {"r²SCAN+rVV10": 0.03, "HSE06-D3(BJ)": -0.27, "rev-vdW-DF2": 0.04, "RPBE": 0.6, "ωB97M-V": 0.02}, "agreement": "The slab's 4 methods with dispersion disagree on the sign, and span 0.31 eV.", "zero_point_term_to_add_eV": {"r²SCAN+rVV10": -0.02}}, {"quantity": "reaction energy before anything leaves", "definition": "The energy of the path's end less that of the reactants apart.", "eV": {"r²SCAN+rVV10": -0.73, "HSE06-D3(BJ)": -1.03, "rev-vdW-DF2": -0.58, "RPBE": 0.54, "ωB97M-V": -0.68}, "agreement": "The slab's 4 methods with dispersion agree on the sign, and span 0.45 eV, or 62% of r²SCAN+rVV10's value. RPBE, without dispersion, has the opposite sign to r²SCAN+rVV10.", "zero_point_term_to_add_eV": {"r²SCAN+rVV10": 0.02}}, {"quantity": "desorption energy of what leaves", "definition": "The energy of the products apart less that of the path's end. It includes the surface's relaxation afterwards, and no barrier to it was searched for.", "eV": {"r²SCAN+rVV10": 0.76, "HSE06-D3(BJ)": 0.76, "rev-vdW-DF2": 0.62, "RPBE": 0.06, "ωB97M-V": 0.7}, "agreement": "The slab's 4 methods with dispersion agree on the sign, and span 0.14 eV, or 18% of r²SCAN+rVV10's value. RPBE, without dispersion, has the same sign as r²SCAN+rVV10.", "zero_point_term_to_add_eV": {"r²SCAN+rVV10": -0.04}}], "rate_constants": {"about": "log₁₀ of rates in s⁻¹ over one saddle at one site, by harmonic transition-state theory. Each takes its method's energies, and r²SCAN+rVV10's quantum vibrations of the atoms that the zero-point terms cover, with those under 50 cm⁻¹ raised to that. The spread is that of the methods with dispersion. It isn't the whole error, since tunnelling, other paths, anharmonic motion and the other atoms' entropy are left out. None is given where a barrier is too low for the theory, or from a molecule that the method binds by under 3kT. They haven't been checked against measurements, and aren't rates of growth or etching.", "tables": [{"of": "From the gas over saddle 3. It's for a free site and an ideal gas at 1 Torr, and holds while adsorbed molecules mostly desorb again. None is given where they would mostly fill the site. The products lie above this saddle, so the whole step can be far slower.", "rates": [{"celsius": 700, "log10_per_second": {"r²SCAN+rVV10": 4.1, "HSE06-D3(BJ)": null, "rev-vdW-DF2": 3.3, "RPBE": -2.7, "ωB97M-V": 2.9}}, {"celsius": 900, "log10_per_second": {"r²SCAN+rVV10": 3.7, "HSE06-D3(BJ)": null, "rev-vdW-DF2": 3.0, "RPBE": -2.0, "ωB97M-V": 2.6}}, {"celsius": 1100, "log10_per_second": {"r²SCAN+rVV10": 3.3, "HSE06-D3(BJ)": 4.2, "rev-vdW-DF2": 2.7, "RPBE": -1.5, "ωB97M-V": 2.4}, "spread_in_decades": 1.8}]}, {"of": "From intermediate 2 over saddle 3. The products lie above this saddle, so the whole step can be far slower.", "rates": [{"celsius": 700, "log10_per_second": {"r²SCAN+rVV10": 6.2, "HSE06-D3(BJ)": 6.3, "rev-vdW-DF2": 7.0, "RPBE": 6.8, "ωB97M-V": 5.1}, "spread_in_decades": 1.9}, {"celsius": 900, "log10_per_second": {"r²SCAN+rVV10": 7.4, "HSE06-D3(BJ)": 7.5, "rev-vdW-DF2": 8.0, "RPBE": 7.9, "ωB97M-V": 6.4}, "spread_in_decades": 1.6}, {"celsius": 1100, "log10_per_second": {"r²SCAN+rVV10": 8.2, "HSE06-D3(BJ)": 8.3, "rev-vdW-DF2": 8.7, "RPBE": 8.6, "ωB97M-V": 7.4}, "spread_in_decades": 1.3}]}, {"of": "Backwards from intermediate 2 over saddle 2.", "rates": [{"celsius": 700, "log10_per_second": {"r²SCAN+rVV10": 7.5, "HSE06-D3(BJ)": 7.7, "rev-vdW-DF2": 8.2, "RPBE": 9.5, "ωB97M-V": 7.3}, "spread_in_decades": 0.9}, {"celsius": 900, "log10_per_second": {"r²SCAN+rVV10": 8.5, "HSE06-D3(BJ)": 8.6, "rev-vdW-DF2": 9.0, "RPBE": 10.1, "ωB97M-V": 8.3}, "spread_in_decades": 0.7}, {"celsius": 1100, "log10_per_second": {"r²SCAN+rVV10": 9.2, "HSE06-D3(BJ)": 9.3, "rev-vdW-DF2": 9.6, "RPBE": 10.5, "ωB97M-V": 9.0}, "spread_in_decades": 0.6}]}]}, "states": {"about": "All of these are r²SCAN+rVV10's, unless a key names another method. An atom's number is its place in the cell, and a bonded neighbour is any atom within about 1.3 times the sum of the covalent radii, which at a saddle can be a mere contact. Energies count from the surface before the step, with any arriving gas far away. An imaginary wavenumber is from DFT's curvature along a direction that the optimiser's model gave, so its size is a lower limit. Stiff vibrations are the harmonic ones above 1300 cm⁻¹, of the atoms around the reacting bonds alone. A slab's gap and edges are those of the whole thin slab at its k-points, surface states and underside included, so they aren't the material's own. Those points omit Γ, so they can overstate even the slab's gap, and serve only to compare states. Where a molecule has no bound empty level, its LUMO is a state of its box. The dipole is the whole cell's, and is positive where its positive end is on top.", "in_order": [{"state": "the surface before the step", "is": "a minimum", "lengths_Å": {"Ga6–H125": 1.55}, "stiff_vibrations_per_cm": [1991], "bonded_neighbours_Å": {"Ga6": "H125 1.55, N17 1.96, N16 1.98, N20 1.99", "H125": "Ga6 1.55"}, "bader_charges_e": {"Ga6": 1.49, "H125": -0.37}, "gap_eV": {"r²SCAN+rVV10": 3.24, "HSE06-D3(BJ)": 4.14}, "band_edges_from_the_vacuum_eV": {"r²SCAN+rVV10": {"highest_filled": -7.14, "lowest_empty": -3.9}, "HSE06-D3(BJ)": {"highest_filled": -7.67, "lowest_empty": -3.53}}, "dipole_e_Å": 0.63}, {"state": "the arriving gas", "is": "a molecule of AlCl₃", "lengths_Å": {"Al127–Cl128": 2.07}, "bonded_neighbours_Å": {"Al127": "Cl129 2.07, Cl130 2.07, Cl128 2.07", "Cl128": "Al127 2.07"}, "bader_charges_e": {"Al127": 2.44, "Cl128": -0.81}, "homo_lumo_gap_eV": {"r²SCAN+rVV10": 6.51, "HSE06-D3(BJ)": 7.14}}, {"state": "the path's start", "is": "a minimum", "energy_eV": -1.65, "lengths_Å": {"Cl128–H125": 3.06, "Ga6–H125": 1.69, "Al127–Ga6": 3.29, "Al127–Cl128": 2.24}, "stiff_vibrations_per_cm": [1804], "bonded_neighbours_Å": {"Ga6": "H125 1.69, N17 1.91, N16 1.92, N20 1.93", "H125": "Ga6 1.69, Al127 1.72", "Al127": "H125 1.72, Cl129 2.08, Cl130 2.08, Cl128 2.24", "Cl128": "Al127 2.24, Ga1 2.39"}, "bader_charges_e": {"Ga6": 1.6, "H125": -0.64, "Al127": 2.44, "Cl128": -0.75, "sum over the atoms from the gas": 0.07}, "gap_eV": {"r²SCAN+rVV10": 3.28, "HSE06-D3(BJ)": 4.17}, "dipole_e_Å": 0.39, "other_bonds_since_the_reactants": "Ga1–Cl128 and H125–Al127 formed"}, {"state": "saddle 1", "is": "a saddle", "energy_eV": -1.36, "lengths_Å": {"Cl128–H125": 3.04, "Ga6–H125": 1.62, "Al127–Ga6": 3.37, "Al127–Cl128": 2.27}, "angles_deg": {"Ga6–H125–Cl128": 107, "Al127–Cl128–H125": 39}, "imaginary_wavenumber_per_cm": 31, "stiff_vibrations_per_cm": [1776], "bonded_neighbours_Å": {"Ga6": "H125 1.62, N17 1.93, N16 1.94, N20 1.95", "H125": "Ga6 1.62, Al127 1.90", "Al127": "H125 1.90, H126 1.92, Cl130 2.11, Cl129 2.11, Cl128 2.27", "Cl128": "Al127 2.27, Ga1 2.34"}, "bader_charges_e": {"Ga6": 1.56, "H125": -0.55, "Al127": 2.44, "Cl128": -0.73}, "gap_eV": {"r²SCAN+rVV10": 3.25, "HSE06-D3(BJ)": 4.15}, "dipole_e_Å": 0.18, "other_bonds_since_the_reactants": "Ga1–Cl128 and H126–Al127 formed"}, {"state": "intermediate 1", "is": "a minimum", "energy_eV": -1.65, "lengths_Å": {"Cl128–H125": 3.23, "Ga6–H125": 1.54, "Al127–Ga6": 4.11, "Al127–Cl128": 2.24}, "other_bonds_since_the_reactants": "Ga1–Cl128 and H126–Al127 formed"}, {"state": "saddle 2", "is": "a saddle", "energy_eV": -0.96, "lengths_Å": {"Cl128–H125": 2.79, "Ga6–H125": 1.62, "Al127–Ga6": 3.19, "Al127–Cl128": 2.92}, "angles_deg": {"Ga6–H125–Cl128": 112, "Al127–Cl128–H125": 35}, "imaginary_wavenumber_per_cm": 122, "stiff_vibrations_per_cm": [1930], "bonded_neighbours_Å": {"Ga6": "H125 1.62, N16 1.92, N17 1.93, N20 1.93", "H125": "Ga6 1.62, Al127 1.74", "Al127": "H125 1.74, H126 1.83, Cl129 2.09, Cl130 2.13", "Cl128": "Ga1 2.23"}, "bader_charges_e": {"Ga6": 1.59, "H125": -0.6, "Al127": 2.41, "Cl128": -0.65}, "gap_eV": {"r²SCAN+rVV10": 3.23, "HSE06-D3(BJ)": 4.12}, "dipole_e_Å": 0.19, "other_bonds_since_the_reactants": "Ga1–Cl128 and H126–Al127 formed"}, {"state": "intermediate 2", "is": "a minimum", "energy_eV": -2.04, "lengths_Å": {"Cl128–H125": 3.21, "Ga6–H125": 1.75, "Al127–Ga6": 3.09, "Al127–Cl128": 4.35}, "stiff_vibrations_per_cm": [1739], "bonded_neighbours_Å": {"Ga6": "H125 1.75, N16 1.90, N20 1.92, N17 1.92", "H125": "Al127 1.66, Ga6 1.75", "Al127": "H125 1.66, H120 1.68, Cl129 2.06, Cl130 2.20", "Cl128": "Ga1 2.18"}, "bader_charges_e": {"Ga6": 1.61, "H125": -0.66, "Al127": 2.41, "Cl128": -0.64}, "gap_eV": {"r²SCAN+rVV10": 3.29, "HSE06-D3(BJ)": 4.18}, "dipole_e_Å": 0.61, "other_bonds_since_the_reactants": "Ga1–Cl128, Ga10–Cl130, H120–Al127 and H125–Al127 formed"}, {"state": "saddle 3", "is": "a saddle", "energy_eV": -0.7, "lengths_Å": {"Cl128–H125": 1.5, "Ga6–H125": 2.17, "Al127–Ga6": 2.59, "Al127–Cl128": 3.62}, "angles_deg": {"Ga6–H125–Cl128": 137, "Al127–Cl128–H125": 18}, "imaginary_wavenumber_per_cm": 325, "bonded_neighbours_Å": {"Ga6": "N16 1.94, N20 1.96, N17 1.97, Al127 2.59", "H125": "Cl128 1.50", "Al127": "H120 1.77, Cl129 2.08, Cl130 2.26, Ga6 2.59", "Cl128": "H125 1.50, Ga1 2.38"}, "bader_charges_e": {"Ga6": 0.89, "H125": 0.16, "Al127": 2.13, "Cl128": -0.42}, "gap_eV": {"r²SCAN+rVV10": 3.31, "HSE06-D3(BJ)": 4.06}, "dipole_e_Å": 0.68, "other_bonds_since_the_reactants": "Ga1–Cl128, Ga10–Cl130 and H120–Al127 formed"}, {"state": "the path's end", "is": "a minimum", "energy_eV": -0.73, "lengths_Å": {"Cl128–H125": 1.33, "Ga6–H125": 2.64, "Al127–Ga6": 2.51, "Al127–Cl128": 3.97}, "stiff_vibrations_per_cm": [2277], "bonded_neighbours_Å": {"Ga6": "N16 1.96, N20 1.98, N17 1.99, Al127 2.51", "H125": "Cl128 1.33", "Al127": "H120 1.80, Cl129 2.09, Cl130 2.26, Ga6 2.51", "Cl128": "H125 1.33, Ga1 2.50"}, "bader_charges_e": {"Ga6": 0.7, "H125": 0.31, "Al127": 2.11, "Cl128": -0.32}, "gap_eV": {"r²SCAN+rVV10": 3.1, "HSE06-D3(BJ)": 3.82}, "dipole_e_Å": 0.74, "other_bonds_since_the_reactants": "Ga1–Cl128, Ga10–Cl130 and H120–Al127 formed"}, {"state": "the surface after the step", "is": "a minimum", "lengths_Å": {"Al127–Ga6": 2.48}, "bonded_neighbours_Å": {"Ga6": "N16 1.98, N20 1.99, N17 2.00, Al127 2.48", "Al127": "H120 1.85, Cl129 2.09, Cl130 2.29, Ga6 2.48"}, "bader_charges_e": {"Ga6": 0.66, "Al127": 2.12}, "gap_eV": {"r²SCAN+rVV10": 2.85, "HSE06-D3(BJ)": 3.59}, "band_edges_from_the_vacuum_eV": {"r²SCAN+rVV10": {"highest_filled": -6.86, "lowest_empty": -4.01}, "HSE06-D3(BJ)": {"highest_filled": -7.26, "lowest_empty": -3.67}}, "dipole_e_Å": 0.57, "other_bonds_since_the_reactants": "Ga10–Cl130 and H120–Al127 formed"}, {"state": "the leaving gas", "is": "a molecule of HCl", "lengths_Å": {"Cl128–H125": 1.28}, "stiff_vibrations_per_cm": [2973], "bonded_neighbours_Å": {"H125": "Cl128 1.28", "Cl128": "H125 1.28"}, "bader_charges_e": {"H125": 0.29, "Cl128": -0.29}, "homo_lumo_gap_eV": {"r²SCAN+rVV10": 7.77, "HSE06-D3(BJ)": 8.29}}]}, "structures": {"about": "Positions in Å of the reacting groups and the atoms that hold them, with the vacuum along +z. The slab is periodic in its plane, so two bonded atoms may be printed a cell apart. The minima and saddles are r²SCAN+rVV10's.", "the path's start": "Ga1 3.66 0.00 16.28; Ga6 3.65 3.16 16.33; Ga10 3.66 6.37 16.04; N16 4.60 1.59 15.76; N17 1.83 3.17 15.76; N20 4.60 4.75 15.78; H120 0.96 4.76 18.07; H125 3.67 3.12 18.02; H126 0.88 1.61 18.05; Al127 3.67 2.23 19.49; Cl128 3.67 0.13 18.67; Cl129 1.90 2.66 20.49; Cl130 5.44 2.65 20.50", "saddle 1": "Ga1 3.67 0.00 16.29; Ga6 3.62 3.15 16.38; Ga10 3.66 6.36 16.05; N16 4.60 1.59 15.76; N17 1.82 3.20 15.68; N20 4.59 4.74 15.79; H120 0.97 4.68 18.04; H125 3.34 2.98 17.96; H126 1.25 1.77 17.96; Al127 2.58 1.91 19.34; Cl128 3.65 0.03 18.63; Cl129 0.93 1.34 20.51; Cl130 3.92 3.02 20.53", "saddle 2": "Ga1 3.67 0.01 16.41; Ga6 3.65 3.14 16.29; Ga10 3.66 6.36 16.08; N16 4.61 1.58 15.74; N17 1.83 3.19 15.65; N20 4.60 4.75 15.77; H120 1.01 4.44 18.01; H125 3.42 2.95 17.88; H126 1.11 1.94 17.94; Al127 2.21 2.81 19.12; Cl128 3.55 0.26 18.62; Cl129 1.09 1.88 20.62; Cl130 3.16 4.53 19.95", "saddle 3": "Ga1 3.66 0.02 16.28; Ga6 3.66 3.16 16.44; Ga10 3.68 6.35 16.27; N16 4.60 1.61 15.76; N17 1.83 3.15 15.69; N20 4.60 4.75 15.76; H120 1.20 4.55 17.99; H125 3.53 1.97 18.24; H126 0.89 1.77 18.02; Al127 2.74 4.03 18.69; Cl128 3.63 0.51 18.61; Cl129 2.41 3.46 20.67; Cl130 3.62 6.11 18.65", "the path's end": "Ga1 3.66 0.00 16.21; Ga6 3.65 3.18 16.49; Ga10 3.68 6.35 16.27; N16 4.59 1.61 15.78; N17 1.83 3.16 15.69; N20 4.60 4.75 15.75; H120 1.20 4.59 18.00; H125 3.60 1.54 18.55; H126 0.94 1.73 18.03; Al127 2.79 4.08 18.67; Cl128 3.67 0.22 18.70; Cl129 2.46 3.47 20.65; Cl130 3.61 6.19 18.65"}, "notes_on_the_results": {"doubts": ["The barrier counts from a well 0.39 eV below the whole adsorbed gas, in which a ligand has passed to the surface (Ga1–Cl128 formed). It isn't that of a direct exchange."]}, "run_times": ["relaxations with the learned potential PET-MAD and D3(BJ) (126 atoms): 36 s on 8 vCPUs (AMD EPYC).", "search for the step's paths with the learned potential PET-MAD and D3(BJ) (130 atoms): 6,042 s on 16 vCPUs (AMD EPYC).", "r²SCAN+rVV10 relaxation in our DFT code, with the learned potential PET-MAD choosing the steps, 3 runs (126 to 130 atoms): 61 to 271 s each on 16 vCPUs (AMD EPYC, Intel Xeon).", "r²SCAN+rVV10 single point in our DFT code, with a search for lower electronic states, 10 runs (126 to 130 atoms): 111 to 638 s each on 16 vCPUs (AMD EPYC, Intel Xeon).", "r²SCAN+rVV10 relaxation of a molecule in our DFT code, with the learned potential PET-MAD choosing the steps, 2 runs (2 to 4 atoms): 28 to 147 s each on 8 vCPUs (Intel Xeon).", "r²SCAN+rVV10 single point of a molecule in our DFT code, with a search for lower electronic states, 2 runs (2 to 4 atoms): 38 to 44 s each on 8 vCPUs (Intel Xeon).", "r²SCAN+rVV10 search for saddles and their ends in our DFT code, with the learned potential PET-MAD choosing the steps (130 atoms): 11,705 s on 16 vCPUs (Intel Xeon 6975P-C).", "rev-vdW-DF2 single point of a molecule in our DFT code, with a search for lower electronic states, 2 runs (2 to 4 atoms): 29 to 36 s each on 8 vCPUs (AMD EPYC 9755, Intel Xeon).", "RPBE single point of a molecule in our DFT code, with a search for lower electronic states, 2 runs (2 to 4 atoms): 13 to 21 s each on 8 vCPUs (AMD EPYC 9755, Intel Xeon).", "HSE06-D3(BJ) single point of a molecule in our DFT code, with a search for lower electronic states, 2 runs (2 to 4 atoms): 20 to 35 s each on 8 vCPUs (AMD EPYC 9755, Intel Xeon).", "ωB97M-V single point of a molecule in our DFT code, with a search for lower electronic states, 2 runs (2 to 4 atoms): 87 to 89 s each on 8 vCPUs (AMD EPYC 9755, Intel Xeon).", "rev-vdW-DF2 single point in our DFT code, with a search for lower electronic states (126 atoms): 79 s on 16 vCPUs (AMD EPYC).", "RPBE single point in our DFT code, with a search for lower electronic states (126 atoms): 74 s on 16 vCPUs (AMD EPYC).", "HSE06-D3(BJ) single point in our DFT code, with a search for lower electronic states (126 atoms): 25 s on one H200.", "ωB97M-V single point in our DFT code, with a search for lower electronic states (126 atoms): 67 s on one H200.", "rev-vdW-DF2 single points on 7 structures in our DFT code, with a search for lower electronic states (130 atoms): 745 s on 16 vCPUs (AMD EPYC).", "RPBE single points on 7 structures in our DFT code, with a search for lower electronic states (130 atoms): 1,006 s on 16 vCPUs (Intel Xeon).", "HSE06-D3(BJ) single points on 7 structures in our DFT code, with a search for lower electronic states (130 atoms): 19,437 s on 16 vCPUs (Intel Xeon).", "a run of our DFT code that needed more memory (128 atoms): 2,582 s on 16 vCPUs (Intel Xeon).", "ωB97M-V single points on 7 structures in our DFT code, with a search for lower electronic states (130 atoms): 19,402 s on 32 vCPUs (Intel Xeon).", "r²SCAN+rVV10 force constants by finite differences in our DFT code, 8 runs (126 to 130 atoms): 372 to 3,635 s each on 16 vCPUs (AMD EPYC, Intel Xeon).", "r²SCAN+rVV10 force constants by finite differences in our DFT code, 2 runs (2 to 4 atoms): 89 to 107 s each on 8 vCPUs (Intel Xeon)."]}